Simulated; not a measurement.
{"property": "formation energy and charge levels of a defect in a 2D semiconductor or insulator", "host": "monolayer HfSe₂ (1T)", "formula": "HfSe2", "defect": "a vacancy on a site of Se", "symbol": "v_Se", "series": ["Atoms on a site of Se, in monolayer HfSe₂, with what is put in changing", "Monolayers with a vacancy on the site of an anion, with the host changing"], "method": "Plane-wave PAW DFT in our DFT code, on a free-standing monolayer that repeats only in its plane, with no symmetry and no vibrations. r²SCAN+rVV10 made 61 rough relaxations in a cell of 36 sites at one k-point, from different sites, remade bonds, random moves and net spins, and from the lowest neutral shapes among 120 relaxations in the learned potential PET-MAD and in another. r²SCAN+rVV10 relaxed the lowest few at each charge in the main cell of 108 sites at Γ, and HSE06, which has no dispersion here, relaxed the lowest few of those, and each charge's shape at the next. r²SCAN+rVV10 also tried HSE06's lowest. rev-vdW-DF2 relaxed only r²SCAN+rVV10's lowest, or failing that HSE06's. Each of these three functionals has its own lattice, which is held. Forces were brought under 0.025 eV/Å. The charges from −2 to +2 were tried. The screened hybrid is a single point on HSE06's structure. It is r²SCAN with a share of exact exchange that follows the sheet's calculated screening, from 8% at short range to 100% at long range. Spin–orbit coupling is only in the values that name it, which are single points with any moment along the normal. Each listed charge's lowest state in the main cell was tested by our DFT code's search for lower electronic states. A charged cell is corrected to a lone defect by our own form of the dielectric-slab correction (after Komsa and others, Phys. Rev. X 4, 031044), with r²SCAN+rVV10's static polarisabilities and the far atoms' potentials. The large cell has 192 sites.", "lab_check_and_known_error": "This kind missed its lab check for levels, sites and ionisation energies, and passed it for the type of doping. The levels were measured by tunnelling in Mo and W dichalcogenides on substrates, while these sheets are free, and are themselves uncertain by 0.1 to 0.35 eV. With spin–orbit shifts added, HSE06's one-electron levels missed 21 measured depths by 0.30 eV on average (14% of the gap, against a mark of 10%), mostly by being shallower, and ordered 87% of clearly different pairs rightly. Its charge transition levels missed 12 by 0.29 eV (15%), the screened hybrid's by 0.27 (14%), and both ordered only 55% rightly. HSE06 had the measured type of doping in 24 of 26 cases, and the site, shape or spin in 10 of 14, some of them measured on thicker crystals, and two hosts' ionisation energies missed by 3% on average. Before doubtful measurements were set aside those were 25 of 29, 10 of 15 and, for three hosts, 6%. No formation energy was checked against a measurement. In r²SCAN+rVV10, and mostly in Mo and W dichalcogenides, a cell about twice as large moved formation energies and levels by 0.02 eV on average (under 1% of the mean energy or gap), though a shallow carrier's can move by 0.2. In that functional VASP repeated 49 formation energies to 0.02 eV on average (0.7% of their mean size), and 99 levels to under 0.01 eV (0.3% of the gap). In 59 cases from across this kind, a search with three times the starts found an HSE06 state that was over 0.1 eV lower (4% of a typical gap) at 10 of 195 charges, by up to 0.85 eV, though at none in a Mo or W dichalcogenide.", "definitions": "A defect counts as named while its guests stay near their sites and no other atom leaves its own by most of a bond. Other defects of the same atoms, such as swaps, weren't searched in full. Charge transition levels are thermodynamic, between the lowest shapes and spins found at each charge, and include the weakly screened energy of charging a sheet in vacuum. Of the band gaps, only the screened hybrid's and G₀W₀'s have that energy too, so a level just beyond another method's edge (a negative depth) can be inside a free sheet's gap. The screened hybrid's depths can be a few tenths of an eV too large, as its gap is mostly wider than G₀W₀'s and lacks spin–orbit coupling. A substrate or a dielectric would narrow the gap, and make donors and acceptors shallower. A carrier spreads over the cell if its mean weight on the outer half of the atoms is over 60% of that on all. A charge that is only such a carrier isn't counted, and a method that doesn't hold a charge has no value for its levels. A defect that is positive at mid-gap acts as a donor, and one that is negative as an acceptor, while a neutral one may still be a deep trap. There two charges are given where a level lies within 0.1 eV, and a neutral defect's spread carrier counts as given up. The screening length is 2π times the in-plane polarisability. One-electron levels are Kohn–Sham eigenvalues above that method's valence band, aligned by the far atoms with no charge correction. They're among the ten bands on either side of the last filled one, less those that spread over the cell. Without spin or spin–orbit coupling each holds two electrons. HSE06's solid reservoirs have r²SCAN+rVV10's cells, which are scaled to its own minimum unless they hold layers, chains or molecules. In a limit that is rich in one of the host's elements, the monolayer sets the other's, and no further compound is considered. A method in which the monolayer is unstable against its elements has no such limits. Heights count from the bent sheet, and nearest atoms are in Å from the defect's middle, with z along the normal. Moments are Hirshfeld's. A small v is a vacancy.", "notes": ["v_Se(0) has another spin within 0.05 eV in HSE06, so its spin is undecided.", "At the charge -1, r²SCAN+rVV10 didn't hold a further electron at the defect.", "At the charge -2, r²SCAN+rVV10 didn't hold a further electron at the defect."], "host_values": {"lattice_constants_Å": {"HSE06": [3.771], "r²SCAN+rVV10": [3.755], "rev-vdW-DF2": [3.75]}, "bonds_in_HSE06_Å": {"Hf–Se": [2.68]}, "band_gap_eV": {"HSE06": 1.36, "screened hybrid": 2.06, "r²SCAN+rVV10": 0.95, "rev-vdW-DF2": 0.57, "r²SCAN+rVV10 with spin–orbit coupling": 0.78, "G₀W₀ from r²SCAN, on HSE06's structure": 2.03}, "valence_band_from_the_vacuum_eV": {"HSE06": -6.14, "screened hybrid": -6.49, "r²SCAN+rVV10": -5.9, "rev-vdW-DF2": -5.69, "r²SCAN+rVV10 with spin–orbit coupling": -5.71}, "static_screening_length_in_r²SCAN+rVV10_Å": 133.8, "formation_energy_eV_per_formula_unit": {"HSE06": -4.65, "r²SCAN+rVV10": -4.4, "rev-vdW-DF2": -3.82}}, "formation_energy_when_neutral_eV": {"caution": "Some of these results are doubtful; see the notes after them.", "from solid Se (P3_121)": {"HSE06": 3.52, "r²SCAN+rVV10": 3.41, "rev-vdW-DF2": 2.71, "r²SCAN+rVV10 in the large cell": 3.53}, "Hf-rich": {"HSE06": 1.19, "r²SCAN+rVV10": 1.21, "rev-vdW-DF2": 0.8}, "Se-rich": {"HSE06": 3.52, "r²SCAN+rVV10": 3.41, "rev-vdW-DF2": 2.71}, "notes_on_the_results": {"caution": ["A carrier spreads over the cell, so this value depends on the cell's size. In r²SCAN+rVV10 it moves by +0.31 eV from Γ to the zone's boundary."]}}, "charge_with_the_Fermi_level_at_mid_gap": {"HSE06": "+2", "screened hybrid": "+2", "r²SCAN+rVV10": "+2 or +1", "rev-vdW-DF2": "+1"}, "charges_stable_within_the_gap": {"HSE06": [2, 1, 0], "screened hybrid": [2, 1, 0]}, "charge_transition_levels": [{"transition": "(+2/+1)", "caution": "Some of these results are doubtful; see the notes after them.", "from_the_vacuum_eV": {"HSE06": -5.3, "screened hybrid": -5.3, "r²SCAN+rVV10": -5.43, "rev-vdW-DF2": -5.61, "r²SCAN+rVV10 with spin–orbit coupling": -5.42, "r²SCAN+rVV10 in the large cell": -5.4}, "above_the_valence_band_eV": {"HSE06": 0.84, "screened hybrid": 1.19, "r²SCAN+rVV10": 0.46, "rev-vdW-DF2": 0.09, "r²SCAN+rVV10 with spin–orbit coupling": 0.3, "r²SCAN+rVV10 in the large cell": 0.5}, "below_the_conduction_band_eV": {"HSE06": 0.53, "screened hybrid": 0.87, "r²SCAN+rVV10": 0.49, "rev-vdW-DF2": 0.48, "r²SCAN+rVV10 with spin–orbit coupling": 0.49, "r²SCAN+rVV10 in the large cell": 0.46}, "notes_on_the_results": {"caution": ["A carrier spreads over the cell, so this is a shallow, band-like level whose depth is mostly set by the cell's size, above all in the screened hybrid. In r²SCAN+rVV10 it moves by +0.08 eV from Γ to the zone's boundary."]}}, {"transition": "(+1/0)", "caution": "Some of these results are doubtful; see the notes after them.", "from_the_vacuum_eV": {"HSE06": -5.0, "screened hybrid": -4.99, "r²SCAN+rVV10": -5.13, "rev-vdW-DF2": -5.31, "r²SCAN+rVV10 with spin–orbit coupling": -5.12, "r²SCAN+rVV10 in the large cell": -5.12}, "above_the_valence_band_eV": {"HSE06": 1.14, "screened hybrid": 1.5, "r²SCAN+rVV10": 0.76, "rev-vdW-DF2": 0.38, "r²SCAN+rVV10 with spin–orbit coupling": 0.6, "r²SCAN+rVV10 in the large cell": 0.78}, "below_the_conduction_band_eV": {"HSE06": 0.22, "screened hybrid": 0.55, "r²SCAN+rVV10": 0.19, "rev-vdW-DF2": 0.18, "r²SCAN+rVV10 with spin–orbit coupling": 0.19, "r²SCAN+rVV10 in the large cell": 0.17}, "notes_on_the_results": {"caution": ["A carrier spreads over the cell, so this is a shallow, band-like level whose depth is mostly set by the cell's size, above all in the screened hybrid. In r²SCAN+rVV10 it moves by +0.08 eV from Γ to the zone's boundary."]}}], "agreement_of_the_methods": "HSE06, r²SCAN+rVV10 and rev-vdW-DF2 agree on the sign of the formation energy from the elements, and span 0.81 eV, or 23% of the largest. HSE06, screened hybrid, r²SCAN+rVV10 and rev-vdW-DF2 disagree on its charge at mid-gap, though a level lies close to there. From the vacuum, the 4 functionals' (+2/+1) levels span 0.31 eV, or 23% of HSE06's gap. From the vacuum, the 4 functionals' (+1/0) levels span 0.32 eV, or 23% of HSE06's gap.", "states": [{"charge": 2, "method": "HSE06", "net_spin_μB": 0, "structure": "A site of Se is empty, and around it Hf–Hf is 4.35 Å, against 3.77 Å in the perfect sheet. The sheet bends by 0.2 Å across the cell.", "one_electron_levels_in_the_gap_eV": {"HSE06": [], "r²SCAN+rVV10 with spin–orbit coupling": []}, "charge_correction_eV": 1.75, "nearest_atoms": ["Hf 0.00 -2.51 -0.42", "Hf 2.18 1.26 -0.42", "Hf -2.18 1.26 -0.42", "Se 1.79 -3.21 1.36", "Se 3.67 0.05 1.35", "Se 1.88 3.16 1.35", "Se -1.80 -3.21 1.36", "Se -1.88 3.16 1.35", "Se -3.68 0.05 1.36", "Se 1.83 -1.06 -1.66", "Se 0.00 2.11 -1.66", "Se -1.83 -1.06 -1.66"]}, {"charge": 1, "method": "HSE06", "net_spin_μB": 1, "structure": "A site of Se is empty, and around it Hf–Hf is 4.36 Å, against 3.77 Å in the perfect sheet. The sheet bends by 0.2 Å across the cell.", "electrons_spread_over_the_cell": 1, "one_electron_levels_in_the_gap_eV": {"HSE06": [], "r²SCAN+rVV10 with spin–orbit coupling": []}, "charge_correction_eV": 0.47, "nearest_atoms": ["Hf 2.18 1.26 -0.39", "Hf -2.18 1.26 -0.40", "Hf 0.00 -2.52 -0.40", "Se 1.80 -3.22 1.37", "Se -1.80 -3.22 1.36", "Se -1.89 3.17 1.37", "Se 3.69 0.05 1.37", "Se 1.88 3.17 1.37", "Se -3.68 0.05 1.37", "Se 0.00 2.11 -1.64", "Se 1.83 -1.05 -1.64", "Se -1.83 -1.06 -1.64"]}, {"charge": 0, "method": "HSE06", "net_spin_μB": 0, "structure": "A site of Se is empty, and around it Hf–Hf is 4.37 Å, against 3.77 Å in the perfect sheet. The sheet bends by 0.2 Å across the cell.", "electrons_spread_over_the_cell": 2, "one_electron_levels_in_the_gap_eV": {"HSE06": [], "r²SCAN+rVV10 with spin–orbit coupling": []}, "nearest_atoms": ["Hf 2.19 1.26 -0.38", "Hf -2.19 1.26 -0.39", "Hf 0.00 -2.52 -0.39", "Se -1.80 -3.22 1.37", "Se 1.80 -3.22 1.38", "Se -3.69 0.05 1.38", "Se -1.89 3.17 1.38", "Se 3.69 0.05 1.38", "Se 1.89 3.17 1.39", "Se 0.00 2.11 -1.62", "Se 1.83 -1.05 -1.62", "Se -1.83 -1.05 -1.63"], "next_states_found": [{"higher_by_eV": {"HSE06": 0.02}, "net_spin_μB": 2, "structure": "A site of Se is empty, and around it Hf–Hf is 4.36 Å, against 3.77 Å in the perfect sheet. The sheet bends by 0.2 Å across the cell."}]}], "lowest_neutral_shapes_of_the_search": [{"method": "r²SCAN+rVV10, roughly, in the small cell", "above_the_lowest_eV": 0.0, "net_spin_μB": 0, "structure": "A site of Se is empty, and around it Hf–Hf is 4.37 (×2) and 4.40 Å, against 3.75 Å in the perfect sheet."}, {"method": "r²SCAN+rVV10, roughly, in the small cell", "above_the_lowest_eV": 0.11, "net_spin_μB": 2, "structure": "A site of Se is empty, and around it Hf–Hf is 3.94, 3.97 and 4.00 Å, against 3.75 Å in the perfect sheet."}], "run_times": ["r²SCAN+rVV10 single point in our DFT code (36 atoms): 17 s on 4 vCPUs (AMD EPYC).", "r²SCAN+rVV10 rough relaxations of the search, up to eight in turn, in our DFT code, 13 runs (35 atoms): 45 to 746 s each on 4 vCPUs (AMD EPYC, Intel Xeon).", "relaxations with a learned potential, and not DFT (35 atoms): 2 s on one shared H100.", "relaxations with the learned potential PET-MAD, and not DFT (35 atoms): 51 s on 16 vCPUs (AMD EPYC).", "r²SCAN+rVV10 single point in our DFT code, 5 runs (107 to 108 atoms): 53 to 167 s each on 16 vCPUs (AMD EPYC).", "r²SCAN+rVV10 relaxation in our DFT code, 8 runs (107 atoms): 93 to 633 s each on 16 vCPUs (AMD EPYC).", "HSE06 single point in our DFT code (108 atoms): 14 s on one H200.", "HSE06 relaxation in our DFT code, 3 runs (107 atoms): 12 to 17 s each on one H200.", "HSE06 relaxation in our DFT code (107 atoms): 19 s on one H100.", "HSE06 search for a lower electronic state in our DFT code, 3 runs (107 atoms): 44 to 138 s each on one H200.", "r²SCAN+rVV10 search for a lower electronic state in our DFT code, 3 runs (107 atoms): 364 to 645 s each on 16 vCPUs (AMD EPYC).", "screened hybrid single point in our DFT code (108 atoms): 35 s on one H200.", "screened hybrid single point with a search for a lower electronic state in our DFT code, 3 runs (107 atoms): 53 to 126 s each on one H200.", "rev-vdW-DF2 single point in our DFT code (108 atoms): 38 s on 16 vCPUs (AMD EPYC).", "rev-vdW-DF2 relaxation with a search for a lower electronic state in our DFT code, 3 runs (107 atoms): 87 to 238 s each on 16 vCPUs (AMD EPYC).", "r²SCAN+rVV10 spin–orbit single point in our DFT code (108 atoms): 21 s on one H100.", "r²SCAN+rVV10 spin–orbit single point with a search for a lower electronic state in our DFT code, 3 runs (107 atoms): 25 to 46 s each on one H200.", "r²SCAN+rVV10 single point in our DFT code (192 atoms): 18 s on one H200.", "r²SCAN+rVV10 relaxation in our DFT code, 3 runs (191 atoms): 21 to 34 s each on one H200."]}